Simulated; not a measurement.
{"formula": "La2RuZn", "space_group": "P2_1/m", "property": "core-level shift in X-ray photoemission", "of": {"line": "Ru 3d", "reference": "ruthenium, in space group 194"}, "method": {"name": "r²SCAN without spin–orbit coupling, with a core electron lifted to the Fermi level on one atom in a supercell of 64 atoms, and the valence electrons relaxed (ΔSCF). Our own script subtracts the reference crystal's result", "program": "VASP 6.6.1", "known_error": "In our tests on 43 lines of metals it missed the measured shifts by 0.3 eV on average, and Pd's and Pt's in intermetallics were about 0.6 too high."}, "notes": ["A positive shift is a higher binding energy than the reference's. The initial-state part is from the level's depth in the ground state, and the screening part is positive where the hole is screened less well than in the reference. Satellites, vibrations and surfaces are left out.", "The level's depth is from the crystal's own cell, and the screening part from two runs of the supercell with the same settings, with the hole and without. There the hole's atom is a species of its own, and the others may have softer PAW files.", "The reference was calculated at its measured structure."], "values": {"binding_energy_from_the_fermi_level_eV": 278.81, "binding_energy_shift_eV": -1.19, "initial_state_part_eV": -1.39, "screening_part_eV": 0.2, "counted_from": "the Fermi level", "reference_counted_from": "the Fermi level"}, "structure": {"cell": {"a": 6.233, "b": 4.042, "c": 8.605, "beta": 110.4}, "sites": [["La", "2e", 0.1842, 0.25, 0.4071], ["La", "2e", 0.7288, 0.25, 0.9524], ["Ru", "2e", 0.1105, 0.25, 0.7784], ["Zn", "2e", 0.6472, 0.25, 0.284]], "relaxed_in": "r²SCAN", "starting_structure": "a calculated one from the Open Quantum Materials Database"}, "ground_state": {"method": "r²SCAN", "program": "our DFT code", "energy_above_hull_meV_per_atom": 68, "magnetic_order": "none"}, "run_times": {"this_property": ["VASP, r²SCAN ground state with its core levels, 2 runs: 35 s (2 atoms, 9,216 k-points) and 36 min (8 atoms, 420 k-points) on 16 vCPUs (AMD EPYC).", "VASP, r²SCAN ΔSCF core-level binding energy from a ground state and a core-hole run, 2 runs: 7.2 min (36 atoms, 4×4×4 k-mesh) and 36 min (64 atoms, 18 k-points) on 16 vCPUs (AMD EPYC).", "Together these used 21 vCPU-hours.", "Its runs, timed or not, include those on its reference."]}}